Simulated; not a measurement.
{"formula": "C6H3N2SBr", "space_group": "P-1", "property": "electric field gradients and quadrupole couplings", "method": {"name": "r²SCAN+rVV10", "program": "dft", "known_error": "In our tests on 74 crystals, 83 quadrupole couplings of various elements lay typically 10% from the measured ones, and within 25% four times in five, though small ones can be far off."}, "notes": ["The gradients are for atoms at rest. Vzz is the tensor's principal value of largest size. A coupling is the size of eQVzz/h, for the isotope's tabulated quadrupole moment Q (Stone, IAEA, INDC(NDS)-0833, 2021). A site's number counts its element's sites in the structure's order.", "Our tests had no ²H, and no ¹⁴N in a molecule. Where water or a CH₃, NH₃ or NH₄ group turns, a measured coupling is an average, and can be far smaller.", "The remaining notes are on the crystal's structure and ground state.", "In a crystal of molecules, the gap in r²SCAN+rVV10 was typically 35 to 45% narrower than by G₀W₀ in our tests."], "caution": "Some of these results are doubtful; see the notes after them.", "values": {"sites": {"C1": {"Vzz_1e21_V_per_m2": 2.62, "asymmetry": 0.13}, "C2": {"Vzz_1e21_V_per_m2": 3.17, "asymmetry": 0.29}, "C3": {"Vzz_1e21_V_per_m2": -3.01, "asymmetry": 0.85}, "C4": {"Vzz_1e21_V_per_m2": 2.51, "asymmetry": 0.41}, "C5": {"Vzz_1e21_V_per_m2": -1.76, "asymmetry": 0.86}, "C6": {"Vzz_1e21_V_per_m2": -2.23, "asymmetry": 0.74}, "H1": {"Vzz_1e21_V_per_m2": 2.87, "asymmetry": 0.06, "isotope": "2H", "quadrupole_coupling_size_MHz": 0.198, "highest_NQR_line_MHz": 0.152}, "H2": {"Vzz_1e21_V_per_m2": 2.81, "asymmetry": 0.05, "isotope": "2H", "quadrupole_coupling_size_MHz": 0.194, "highest_NQR_line_MHz": 0.148}, "H3": {"Vzz_1e21_V_per_m2": 2.91, "asymmetry": 0.06, "isotope": "2H", "quadrupole_coupling_size_MHz": 0.201, "highest_NQR_line_MHz": 0.154}, "N1": {"Vzz_1e21_V_per_m2": -7.31, "asymmetry": 0.22, "isotope": "14N", "quadrupole_coupling_size_MHz": 3.61, "highest_NQR_line_MHz": 2.91}, "N2": {"Vzz_1e21_V_per_m2": -7.17, "asymmetry": 0.26, "isotope": "14N", "quadrupole_coupling_size_MHz": 3.54, "highest_NQR_line_MHz": 2.89}, "S": {"Vzz_1e21_V_per_m2": 19.7, "asymmetry": 0.01, "isotope": "33S", "quadrupole_coupling_size_MHz": 33.0, "highest_NQR_line_MHz": 16.5}, "Br": {"Vzz_1e21_V_per_m2": 75.1, "asymmetry": 0.1, "Vzz_axis": "towards a neighbouring C", "isotope": "79Br", "quadrupole_coupling_size_MHz": 560, "highest_NQR_line_MHz": 281}}}, "structure": {"cell": {"a": 6.982, "b": 7.142, "c": 7.582, "alpha": 68.84, "beta": 76.25, "gamma": 69.36}, "sites": [["C", "2i", 0.1661, 0.0702, 0.2378], ["C", "2i", 0.1914, 0.2553, 0.0927], ["C", "2i", 0.2012, 0.8892, 0.1953], ["C", "2i", 0.2539, 0.2609, 0.9057], ["C", "2i", 0.2625, 0.8874, 0.0043], ["C", "2i", 0.2908, 0.0762, 0.8589], ["H", "2i", 0.1224, 0.0733, 0.3839], ["H", "2i", 0.1641, 0.3949, 0.1322], ["H", "2i", 0.2769, 0.4016, 0.7961], ["N", "2i", 0.3053, 0.7253, 0.9374], ["N", "2i", 0.3563, 0.0499, 0.6852], ["S", "2i", 0.378, 0.8088, 0.7125], ["Br", "2i", 0.1789, 0.6375, 0.3869]], "relaxed_in": "r²SCAN+rVV10", "starting_structure": "a measured one from the Crystallography Open Database"}, "ground_state": {"method": "r²SCAN+rVV10", "program": "dft", "energy_above_hull_meV_per_atom": 332, "magnetic_order": "none"}, "notes_on_the_results": {"notes": ["By Löwdin's projections, Br's p orbital along the axis of Vzz holds 1.19 electrons, and the two across it 1.93 each on average. These counts move charge from anions to cations, so they compare only between sites with like neighbours, and to about 0.03 electron. In our tests such counts followed large changes of a gradient, but not always those of about 10%.", "Where the asymmetry is near 1, Vzz's sign and axis say little."]}, "run_times": {"this_property": ["r²SCAN+rVV10 single point with electric field gradients (26 atoms, 120 k-points): 15 s on 16 vCPUs (AMD EPYC).", "r²SCAN+rVV10 single point (26 atoms, 120 k-points): 18 s on 16 vCPUs (AMD EPYC).", "Together these used 8.8 vCPU-minutes."]}}